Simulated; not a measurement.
{"reaction": "[Zr(OH)₄(H₂O)₂] + C₄H₆O₅ ⇌ [Zr(C₄H₄O₅)(OH)₂(H₂O)₂] + 2 H₂O", "what": "Exchange of hydroxide, oxide or water for C₄H₆O₅, to give Zr(IV) with 1 × L-malate, at a net charge of 0", "ligand": {"name": "L-malate", "as_a_neutral_molecule": "C₄H₆O₅", "SMILES_without_its_movable_protons,_and_with_its_donors_numbered": "[O-:1][C@@H](CC([O-:4])=[O:5])C([O-:2])=[O:3]"}, "about": "An equilibrium in water at 25 °C and infinite dilution, of the sort that decides what wet etches, cleans and polishes dissolve and keep in solution. A complex here has one central atom, and is given in its lowest form found, with whatever number of bound waters that has. Ions and ligands are crossed to fill series, so many of these species would really precipitate, polymerise or react further, or form too slowly to be seen, and none of that is considered.", "series": ["Exchange of hydroxide, oxide or water for C₄H₆O₅, to give M(IV) with 1 × L-malate, at a net charge of 0", "Exchange of hydroxide, oxide or water for L, with a charge of 0, to give Zr(IV) with 1 × L, at a net charge of 0", "Exchange of hydroxide, oxide or water for C₄H₆O₅, to give Zr(IV) with n × L-malate, at a net charge of 0", "Exchange of hydroxide, oxide or water for C₄H₆O₅, to give Zr(IV) with 1 × L-malate, at a net charge of q"], "method": {"solvent": "There are two models of the water, both inside a continuum. The fuller one gives each solute 12 explicit outer waters, beyond any that are bound to its centre. The other has no outer waters. The continuum has no hydrogen bonds, and hydrates small or highly charged ions too weakly, so without outer waters a reaction that neutralises charge is often too favourable by many powers of ten.", "structures": "The learned potential OrbMol-v2, with a cheap continuum and corrections from DFT, searched the number of bound waters, the donors, the protons' places, the shape and the conformation. The lowest forms were then relaxed in B3LYP-D4 by PySCF, in C-PCM water with SMD's radii, with def2-SVP on H to F, def2-TZVP on heavier atoms (less the main groups' f functions), and diffuse functions on N, chalcogens and halogens. They were ranked by their free energy in ωB97M-V, the main method, less 8 kJ/mol for each bound water, which is our estimate of its gain from outer waters. The lowest was given outer waters, as were any close second and any likely form with one or two more bound waters, which may last only among outer ones. The lowest of those was then taken, by that method and the potential's vibrations, or by DFT's own where those were in doubt. It's used in every method. The model with no outer waters uses the form from which that cluster was begun, which needn't be its own lowest. Except under its clusters, a species is described below as it is with no outer waters.", "outer_waters": "The learned potential searched about 250 arrangements of the outer waters on that form, and B3LYP-D4 relaxed the whole of the likeliest cluster in which the solute keeps its protons and ligands. Its vibrations are from one-sided differences of DFT's forces, less the potential's estimate of their anharmonic error. A solute X has the chemical potential of X(H₂O)₁₂, less that of (H₂O)₁₂ at a twelfth of the liquid's concentration. One minimum so stands for the liquid's many arrangements. Bound waters may come off as it relaxes, which leaves more than 12 outer ones, and those further ones are subtracted at water's own chemical potential. The solute's conformation isn't searched again among the waters, so it may keep an inner hydrogen bond that they would really open. A free ligand, or an ion with only water's ligands, usually has the mean of two or three independent searches. Any CCSD(T) value with outer waters is ωB97M-V's, plus what CCSD(T) changes in the reaction without them, in which each proton is for this counted as H₃O⁺ less H₂O. There is none if a species has another form among the waters.", "free_energies": "All methods share the terms for nuclear motion: a rigid rotor with B3LYP-D4's unscaled harmonic vibrations, from differences of its forces, with Grimme's free-rotor entropy for modes under about 100 cm⁻¹. Small imaginary wavenumbers, which waters' nearly free turns often give, count as real. The terms include the spin's multiplicity and the symmetry number, which for a complex and its clusters is that of its donors on the nearest ideal polyhedron, halved if it's chiral and its ligand isn't. A linear complex has the whole molecule's, if that is larger. Other forms, conformers and orbital degeneracy aren't counted. Solutes are at 1 mol/L, and water is the pure liquid.", "stand_ins": "So it searched again, with a closed-shell element standing in for the centre, for the outer waters of [Zr(OH)₄(H₂O)₂], and for the outer waters of [Zr(C₄H₄O₅)(OH)₂(H₂O)₂]. DFT relaxed both results with the real element, and the second was taken if it was clearly lower or a new form.", "energies": "Final energies are single points by PySCF, in the def2-TZVPD basis with density fitting, in SMD's continuum of water at 25 °C, with SMD18's radii for Br and I and at least 2 Å for each metal. Elements past Kr have def2's scalar-relativistic core potentials, and there is no other relativity, no spin–orbit coupling and no counterpoise correction. The second continuum is C-PCM, with 1.2 times the van der Waals radii (1.32 Å for H, and at least 2.4 Å for metals) and no surface tensions. The values in a vacuum are on the same structures. There most ions with two or more negative charges don't bind their last electrons, which only the basis holds in. CCSD(T) is a composite estimate of its basis limit in a vacuum, with ωB97M-V's solvation energy added: Hartree–Fock in quadruple zeta, MP2's correlation extrapolated from triple and quadruple zeta (both by PySCF), and Psi4's DLPNO-CCSD(T) less its local MP2 in triple zeta, with its normal cut-offs, but for a tight one on pairs and looser ones on triples. The bases are jun-cc-pV(n+d)Z for H, B to F and Al to Cl, cc-pwCVnZ for the d block, and aug-cc-pwCVnZ less its highest diffuse shell for the heavier p block, with core potentials from Cu on. The d block's outer cores and the heavier p block's d shells are correlated, and other cores are frozen. On 14 small reactions of ours, the local approximation was 0.014 eV (0.6% of their mean size) from canonical CCSD(T) on average, and at most 0.04 eV (3%), and bound every complex a little too weakly. ", "water": "With outer waters, a water molecule's chemical potential is the step from (H₂O)₁₂ to (H₂O)₁₃, by the means of about 16 searches of each. Without them, it's that of one molecule in the continuum, at 55.34 mol/L.", "properties": "Charges, spins and Wiberg's bond orders are of ωB97M-V's orbitals in SMD, in intrinsic atomic orbitals that are built on the free atoms' Hartree–Fock orbitals. The frontier levels are that calculation's too, where the lowest empty one is often a diffuse state, and the dipole is about the centre of mass.", "tests": "Of 464 species that were searched again with twice the starts, 13 came out over 14 kJ/mol lower with outer waters, which is 2.5 powers of ten in a constant, and 13 as much higher. The largest fall was 25 kJ/mol. Of 925 searches of outer waters on ions that had several, 1 ended over 25 kJ/mol above their middle one, or the lower of two. Such a stray is left out, but wouldn't be noticed in a complex with a ligand, which nearly always has only one. In 189 reactions with no outer waters, ωB97M-V/def2-QZVPPD was 2.9 kJ/mol from the main method on average (4.2% of their free energies' mean size). In 189 reactions with no outer waters, ωB97M-V by Psi4 was 0.9 kJ/mol from the main method on average (1.3% of their free energies' mean size).", "runs": "The runs below include those on rival forms, whose warnings needn't apply to the forms that are used."}, "results": [{"model": "with 12 outer waters", "equation": "[Zr(OH)₄(H₂O)₂] + C₄H₆O₅ ⇌ [Zr(C₄H₄O₅)(OH)₂(H₂O)₂] + 2 H₂O", "known_error": "We found too few measured constants of this sort to check it. As a rough guide, this is the check of our binding constants. Against 553 binding constants that were measured, or follow from measured constants, ωB97M-V's values with 12 outer waters were 2.5 powers of ten off on average (50% of their mean size), with a mean error of +1.8.", "scatter": "Independent searches of one solute's outer waters scatter by about 6 kJ/mol, which here is a standard deviation of about 1.3 in the value.", "log₁₀ K of exchange": {"ωB97M-V": 7.9, "PBE0-D3(BJ)": 8.3, "r²SCAN-D4": 6.4, "CCSD(T)": 8.6}, "agreement": "The 4 methods agree in sign, and span 2.2, or 28% of ωB97M-V's value. They share the structures and the model of the water, whose errors aren't in that spread."}, {"model": "with no outer waters", "equation": "[Zr(OH)₄(H₂O)₂] + C₄H₆O₅ ⇌ [Zr(C₄H₄O₅)(OH)₂(H₂O)₂] + 2 H₂O", "known_error": "We found too few measured constants of this sort to check it. As a rough guide, this is the check of our binding constants. Against 553 binding constants that were measured, or follow from measured constants, ωB97M-V's values with no outer waters were 9.3 powers of ten off on average (185% of their mean size), with a mean error of +9.3.", "log₁₀ K of exchange": {"ωB97M-V": 10.0, "PBE0-D3(BJ)": 9.9, "r²SCAN-D4": 9.6, "LC-ωPBE-D3(BJ)": 10.7, "CCSD(T)": 10.6}, "agreement": "The 5 methods agree in sign, and span 1.1, or 11% of ωB97M-V's value. They share the structures and the model of the water, whose errors aren't in that spread.", "in_another_continuum": {"ωB97M-V in C-PCM": 8.5}}], "free_energy's_parts_kJ_per_mol": {"ωB97M-V energy in a vacuum": -10.6, "ωB97M-V SMD solvation": -61.0, "B3LYP-D4 nuclear motion, with spin and symmetry": 14.8, "total with no outer waters": -56.8, "ωB97M-V change to the model with outer waters": 11.8, "total with 12 outer waters": -45.0}, "species": [{"species": "[Zr(OH)₄(H₂O)₂]", "spin": "singlet", "coordination_number": 6, "shape": "distorted octahedral", "opposite_each_other": ["H₂O and OH", "H₂O and OH", "OH and OH"], "bonds_to_the_centre": [{"donor": "OH", "B3LYP-D4_lengths_Å": [2.015, 2.015, 2.033, 2.061], "ωB97M-V_bond_orders": [0.83, 0.83, 0.79, 0.7]}, {"donor": "H₂O", "B3LYP-D4_lengths_Å": [2.362, 2.386], "ωB97M-V_bond_orders": [0.27, 0.25]}], "ωB97M-V_charges_e": {"Zr": 1.71, "H₂O, on average": 0.15, "OH, on average": -0.51}, "most_positive_proton": {"on": "O", "ωB97M-V_charge_e": 0.434, "B3LYP-D4_bond_length_Å": 0.97}, "ωB97M-V_levels_eV": {"highest filled": -10.62, "lowest empty": 0.563}, "ωB97M-V_dipole_D": 12.21, "ωB97M-V_SMD_solvation_energy_kJ_per_mol": -176.8, "CCSD_T1_diagnostic": 0.0161, "B3LYP-D4_zero_point_energy_kJ_per_mol": 250.1, "symmetry_number": 2, "searched": {"relaxations by the learned potential": 264, "constitutions ranked by DFT": 14, "forms that DFT began to relax": 6}, "other_forms": [{"form": "[Zr(OH)₄(H₂O)]", "spin": "singlet", "shape": "trigonal bipyramidal", "donors": {"OH": 4, "H₂O": 1}, "free_energy_above_it_with_no_outer_waters_kJ_per_mol": {"ωB97M-V": 7.4, "PBE0-D3(BJ)": 0.7, "r²SCAN-D4": 7.3, "LC-ωPBE-D3(BJ)": 3.1}}, {"form": "[Zr(OH)₄(H₂O)₃]", "spin": "singlet", "shape": "capped octahedral", "donors": {"H₂O": 3, "OH": 4}, "free_energy_above_it_with_no_outer_waters_kJ_per_mol": {"ωB97M-V": 27.1, "PBE0-D3(BJ)": 32.0, "r²SCAN-D4": 24.3, "LC-ωPBE-D3(BJ)": 34.2}}], "its_clusters_with_outer_waters": [{"hydrogen_bonds_given_to_the_outer_waters": 7, "hydrogen_bonds_taken_from_them": 5, "ωB97M-V_charge_on_them_e": 0.01, "B3LYP-D4_bonds_to_the_centre_Å": {"OH": [2.018, 2.043, 2.054, 2.1], "H₂O": [2.294, 2.315]}, "ωB97M-V_chemical_potential_less_that_with_no_outer_waters_kJ_per_mol": -18.4}, {"hydrogen_bonds_given_to_the_outer_waters": 7, "hydrogen_bonds_taken_from_them": 4, "ωB97M-V_charge_on_them_e": 0.1, "B3LYP-D4_bonds_to_the_centre_Å": {"OH": [2.018, 2.028, 2.04, 2.074], "H₂O": [2.307, 2.366]}, "ωB97M-V_chemical_potential_less_that_with_no_outer_waters_kJ_per_mol": -4.7}, {"hydrogen_bonds_given_to_the_outer_waters": 8, "hydrogen_bonds_taken_from_them": 7, "ωB97M-V_charge_on_them_e": -0.05, "B3LYP-D4_bonds_to_the_centre_Å": {"OH": [2.003, 2.031, 2.077, 2.115], "H₂O": [2.304, 2.339]}, "ωB97M-V_chemical_potential_less_that_with_no_outer_waters_kJ_per_mol": -9.5}]}, {"species": "C₄H₆O₅", "spin": "singlet", "the_ligands'_movable_protons_are_on": {"alcohol O": 1, "carboxyl O (like atom 4)": 1, "carboxyl O (like atom 2)": 1}, "most_positive_proton": {"on": "O", "ωB97M-V_charge_e": 0.433, "B3LYP-D4_bond_length_Å": 0.977}, "ωB97M-V_most_negative_donor's_charge_e": -0.63, "ωB97M-V_levels_eV": {"highest filled": -10.602, "lowest empty": 0.84}, "ωB97M-V_dipole_D": 5.03, "ωB97M-V_SMD_solvation_energy_kJ_per_mol": -75.2, "CCSD_T1_diagnostic": 0.0148, "B3LYP-D4_zero_point_energy_kJ_per_mol": 286.2, "symmetry_number": 1, "searched": {"relaxations by the learned potential": 220, "constitutions ranked by DFT": 2, "forms that DFT began to relax": 5}, "its_clusters_with_outer_waters": [{"hydrogen_bonds_given_to_the_outer_waters": 3, "hydrogen_bonds_taken_from_them": 4, "ωB97M-V_charge_on_them_e": 0.13, "ωB97M-V_chemical_potential_less_that_with_no_outer_waters_kJ_per_mol": -12.7}, {"hydrogen_bonds_given_to_the_outer_waters": 2, "hydrogen_bonds_taken_from_them": 4, "ωB97M-V_charge_on_them_e": 0.09, "ωB97M-V_chemical_potential_less_that_with_no_outer_waters_kJ_per_mol": -6.0}, {"hydrogen_bonds_given_to_the_outer_waters": 3, "hydrogen_bonds_taken_from_them": 6, "ωB97M-V_charge_on_them_e": 0.03, "ωB97M-V_chemical_potential_less_that_with_no_outer_waters_kJ_per_mol": -4.9}]}, {"species": "[Zr(C₄H₄O₅)(OH)₂(H₂O)₂]", "spin": "singlet", "coordination_number": 7, "shape": "distorted pentagonal bipyramidal", "opposite_each_other": ["OH and carboxyl O (like atom 4) of C₄H₄O₅"], "bonds_to_the_centre": [{"donor": "carboxyl O (like atom 4) of C₄H₄O₅", "B3LYP-D4_lengths_Å": [2.139], "ωB97M-V_bond_orders": [0.49]}, {"donor": "carboxyl O (like atom 2) of C₄H₄O₅", "B3LYP-D4_lengths_Å": [2.186], "ωB97M-V_bond_orders": [0.47]}, {"donor": "alcohol OH of C₄H₄O₅", "B3LYP-D4_lengths_Å": [2.343], "ωB97M-V_bond_orders": [0.29]}, {"donor": "OH", "B3LYP-D4_lengths_Å": [1.992, 2.02], "ωB97M-V_bond_orders": [0.89, 0.83]}, {"donor": "H₂O", "B3LYP-D4_lengths_Å": [2.302, 2.357], "ωB97M-V_bond_orders": [0.33, 0.29]}], "ωB97M-V_charges_e": {"Zr": 1.73, "C₄H₄O₅": -1.19, "OH, on average": -0.45, "H₂O, on average": 0.19}, "the_ligands'_movable_protons_are_on": {"alcohol O, bound to the centre": 1}, "most_positive_proton": {"on": "O", "ωB97M-V_charge_e": 0.44, "B3LYP-D4_bond_length_Å": 0.972}, "ωB97M-V_levels_eV": {"highest filled": -10.277, "lowest empty": 0.59}, "ωB97M-V_dipole_D": 17.91, "ωB97M-V_SMD_solvation_energy_kJ_per_mol": -251.5, "CCSD_T1_diagnostic": 0.0167, "B3LYP-D4_zero_point_energy_kJ_per_mol": 425.8, "symmetry_number": 1, "searched": {"relaxations by the learned potential": 264, "constitutions ranked by DFT": 32, "forms that DFT began to relax": 9}, "other_forms": [{"form": "[Zr(C₄H₄O₅)(OH)₂(H₂O)]", "spin": "singlet", "shape": "octahedral", "donors": {"alcohol OH of C₄H₄O₅": 1, "carboxyl O (like atom 4) of C₄H₄O₅": 1, "carboxyl O (like atom 2) of C₄H₄O₅": 1, "OH": 2, "H₂O": 1}, "the_ligands'_movable_protons_are_on": {"alcohol O, bound to the centre": 1}, "free_energy_above_it_with_no_outer_waters_kJ_per_mol": {"ωB97M-V": 0.6, "PBE0-D3(BJ)": -5.6, "r²SCAN-D4": 1.1, "LC-ωPBE-D3(BJ)": -5.2}}, {"form": "[Zr(C₄H₅O₅)(OH)₃(H₂O)]", "spin": "singlet", "shape": "octahedral", "donors": {"alcohol OH of C₄H₅O₅": 1, "carboxyl O (like atom 2) of C₄H₅O₅": 1, "OH": 3, "H₂O": 1}, "the_ligands'_movable_protons_are_on": {"alcohol O, bound to the centre": 1, "carboxyl O (like atom 4)": 1}, "free_energy_above_it_with_no_outer_waters_kJ_per_mol": {"ωB97M-V": 8.8, "PBE0-D3(BJ)": 3.5, "r²SCAN-D4": 6.8, "LC-ωPBE-D3(BJ)": 7.0}}], "B3LYP-D4_harmonic_wavenumbers_cm⁻¹": "43 60 74 92 104 118 146 152 183 188 193 212 226 235 239 256 278 283 289 310 313 321 354 362 398 419 421 474 530 534 548 561 579 593 606 613 686 710 840 883 912 966 1026 1078 1175 1211 1298 1316 1345 1370 1399 1418 1564 1572 1640 1679 3058 3109 3121 3734 3742 3744 3819 3820 3825 3827", "B3LYP-D4_atoms_Å": "Zr 0.000 0.000 0.000; O 1.450 -0.119 1.836; C 1.193 0.924 2.789; C 1.806 2.256 2.350; C 1.404 2.782 0.973; O 0.760 1.992 0.176; O 1.720 3.933 0.656; C -0.334 0.988 2.902; O -0.973 0.492 1.895; O -0.864 1.503 3.887; H 1.607 0.639 3.766; H 1.574 3.028 3.098; H 2.904 2.152 2.344; O 0.045 -1.989 0.104; O -1.917 0.179 -0.610; O 2.208 -0.324 -0.757; O 0.044 0.322 -2.279; H 2.394 -0.167 1.604; H 0.762 -2.542 0.445; H -2.608 0.247 0.064; H 2.345 -1.031 -1.410; H 2.667 0.457 -1.109; H -0.755 0.729 -2.653; H 0.807 0.726 -2.724", "forms_compared_with_outer_waters": {"about": "Each is from its own search, and as DFT left it. Their free energies are by ωB97M-V and the learned potential's vibrations, and are unsure by about 10 kJ/mol. ", "forms": [{"form": "[Zr(C₄H₄O₅)(OH)₂(H₂O)₂]", "spin": "singlet", "shape": "pentagonal bipyramidal", "donors": {"alcohol OH of C₄H₄O₅": 1, "carboxyl O (like atom 4) of C₄H₄O₅": 1, "carboxyl O (like atom 2) of C₄H₄O₅": 1, "OH": 2, "H₂O": 2}, "the_ligands'_movable_protons_are_on": {"alcohol O, bound to the centre": 1}, "free_energy_kJ_per_mol": 0}, {"form": "[Zr(C₄H₅O₅)(OH)₃(H₂O)]", "spin": "singlet", "shape": "octahedral", "donors": {"alcohol OH of C₄H₅O₅": 1, "carboxyl O (like atom 2) of C₄H₅O₅": 1, "OH": 3, "H₂O": 1}, "the_ligands'_movable_protons_are_on": {"alcohol O, bound to the centre": 1, "carboxyl O (like atom 4)": 1}, "free_energy_kJ_per_mol": 21}]}, "its_clusters_with_outer_waters": [{"hydrogen_bonds_given_to_the_outer_waters": 6, "hydrogen_bonds_taken_from_them": 6, "ωB97M-V_charge_on_them_e": 0.05, "B3LYP-D4_bonds_to_the_centre_Å": {"carboxyl O (like atom 4) of C₄H₄O₅": [2.174], "carboxyl O (like atom 2) of C₄H₄O₅": [2.213], "alcohol OH of C₄H₄O₅": [2.277], "OH": [2.015, 2.032], "H₂O": [2.28, 2.317]}, "ωB97M-V_chemical_potential_less_that_with_no_outer_waters_kJ_per_mol": -25.0}], "the_first_cluster's_B3LYP-D4_atoms_Å": "Zr 0.000 0.000 0.000; O 1.750 -0.268 1.432; C 1.852 0.759 2.414; C 2.511 2.020 1.843; C 1.868 2.603 0.588; O 0.863 1.994 0.066; O 2.340 3.651 0.111; C 0.415 1.004 2.871; O -0.489 0.562 2.083; O 0.178 1.610 3.932; H 2.441 0.403 3.272; H 2.539 2.808 2.611; H 3.559 1.790 1.596; O 0.032 -2.015 -0.008; O -2.022 0.194 -0.045; O 1.881 -0.194 -1.338; O -0.570 0.521 -2.145; H 2.637 -0.695 1.202; H -0.575 -2.475 -0.638; H -2.545 0.286 0.783; H 2.074 -1.058 -1.780; H 1.938 0.489 -2.050; H -1.449 0.921 -2.238; H 0.099 1.079 -2.653; O 1.468 1.635 -3.276; H 1.663 2.601 -3.176; H 1.524 1.346 -4.215; O 1.244 0.206 -5.613; H 0.850 -0.535 -5.096; H 2.050 -0.162 -6.005; O 2.386 -2.575 -2.579; H 3.266 -2.642 -2.979; H 2.411 -3.115 -1.751; O 0.074 -1.706 -3.874; H 0.894 -2.059 -3.464; H -0.205 -0.986 -3.273; O 3.904 -1.614 0.908; H 4.413 -1.275 0.156; H 3.411 -2.398 0.557; O -3.565 -1.336 -1.598; H -3.005 -0.714 -1.052; H -3.783 -0.843 -2.403; O 1.976 4.190 -2.554; H 2.039 4.030 -1.578; H 1.212 4.777 -2.664; O -2.560 1.950 4.202; H -2.811 1.660 5.091; H -1.581 1.824 4.156; O -3.737 0.498 2.163; H -3.317 0.980 2.916; H -3.963 -0.374 2.522; O 2.231 2.526 5.562; H 1.505 2.184 4.990; H 1.965 2.291 6.463; O 2.210 -3.512 -0.055; H 2.051 -4.397 0.303; H 1.353 -2.997 0.045; O -1.574 -3.202 -1.960; H -2.340 -2.581 -1.887; H -1.063 -2.855 -2.718"}], "run_times": ["a search by a learned potential (OrbMol-v2, with a cheap continuum), with single points by B3LYP-D4 in C-PCM water in PySCF, 2 runs (3 to 21 atoms): 18 to 189 s each on 8 vCPUs (AMD EPYC).", "relaxation of the likeliest forms by B3LYP-D4 in C-PCM water, in PySCF, 2 runs (15 to 18 atoms): 253 to 296 s each on 8 vCPUs (AMD EPYC, Intel Xeon).", "a search by a learned potential (OrbMol-v2, with a cheap continuum), with single points and forces by B3LYP-D4 in C-PCM water in PySCF (21 atoms): 198 s on 8 vCPUs (Intel Xeon).", "relaxation of the likeliest forms by B3LYP-D4 in C-PCM water, in PySCF (3 atoms): 17 s on 4 vCPUs (AMD EPYC).", "vibrations by B3LYP-D4 in C-PCM water, in PySCF, 2 runs (3 to 12 atoms): 5 to 289 s each on 4 vCPUs (AMD EPYC).", "def2-TZVPD single points in PySCF, in four functionals in SMD water, and in ωB97M-V also in C-PCM and a vacuum, 10 runs (3 to 21 atoms): 11 to 855 s each on 4 vCPUs (AMD EPYC, Intel Xeon).", "vibrations by B3LYP-D4 in C-PCM water, in PySCF, 6 runs (15 to 24 atoms): 137 to 925 s each on 16 vCPUs (AMD EPYC, Intel Xeon).", "a search for forms with more bound waters by a learned potential (OrbMol-v2, with a cheap continuum), with single points by B3LYP-D4 in C-PCM water in PySCF, 2 runs (21 to 27 atoms): 81 to 112 s each on 8 vCPUs (AMD EPYC, Intel Xeon).", "a search of outer waters by a learned potential (OrbMol-v2, with a cheap continuum), 8 runs (51 to 60 atoms): 556 to 1,547 s each on 32 vCPUs (AMD EPYC, Intel Xeon).", "relaxation with outer waters by B3LYP-D4 in C-PCM water, in PySCF, 9 runs (51 atoms): 525 to 936 s each on 16 vCPUs (AMD EPYC, Intel Xeon).", "a search of outer waters by a learned potential (OrbMol-v2, with a cheap continuum), with a closed-shell stand-in for the centre, 5 runs (51 to 60 atoms): 748 to 2,044 s each on 32 vCPUs (AMD EPYC, Intel Xeon).", "vibrations with outer waters by B3LYP-D4 in C-PCM water, in PySCF, 15 runs (51 to 60 atoms): 1,261 to 4,599 s each on 32 vCPUs (AMD EPYC, Intel Xeon).", "def2-TZVPD single points in PySCF, in three functionals in SMD water, 6 runs (51 atoms): 850 to 1,027 s each on 16 vCPUs (AMD EPYC, Intel Xeon).", "a search by a learned potential (OrbMol-v2, with a cheap continuum), with single points by B3LYP-D4 in C-PCM water in PySCF (15 atoms): 135 s on 16 vCPUs (AMD EPYC).", "a search by a learned potential (OrbMol-v2, with a cheap continuum), with single points and forces by B3LYP-D4 in C-PCM water in PySCF (33 atoms): 986 s on 16 vCPUs (AMD EPYC).", "relaxation of the likeliest forms by B3LYP-D4 in C-PCM water, in PySCF (27 atoms): 707 s on 16 vCPUs (AMD EPYC).", "def2-TZVPD single points in PySCF, in four functionals in SMD water, and in ωB97M-V also in C-PCM and a vacuum, 3 runs (24 atoms): 559 to 729 s each on 8 vCPUs (AMD EPYC, Intel Xeon).", "relaxation with outer waters by B3LYP-D4 in C-PCM water, in PySCF, 4 runs (60 atoms): 741 to 1,309 s each on 32 vCPUs (AMD EPYC).", "def2-TZVPD single points in PySCF, in three functionals in SMD water, 2 runs (60 atoms): 1,150 to 1,325 s each on 32 vCPUs (AMD EPYC, Intel Xeon)."]}